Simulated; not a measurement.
{"formula": "Ag3Sc3ZrTe8", "space_group": "R-3m", "property": "spin–orbit splittings at the band edges", "method": {"name": "r²SCAN with spin–orbit coupling", "program": "dft", "known_error": "In our tests on 11 semiconductors with no atom heavier than tellurium, r²SCAN's split-off energies were typically 5% under the measured ones (in Carrier and Wei, arXiv:cond-mat/0403409), while its gaps are usually too narrow, and its spin splittings have had only one test against measurement (Sakano et al., arXiv:1205.3005)."}, "notes": ["The bands, and so the gap, were made self-consistent with spin–orbit coupling, with no atom moved.", "The remaining notes are on the crystal's structure and ground state.", "r²SCAN+rVV10 puts Cu's and Ag's filled d levels too high, so such a compound's gap is typically 0.6 to 1.1 eV too narrow, and can close.", "With spin–orbit coupling a gap in r²SCAN+rVV10 is usually too narrow, so it needn't be nearer the real one than the gap without."], "values": {"r²SCAN_gap_without_the_coupling_eV": 0.25, "r²SCAN_gap_with_the_coupling_eV": 0.0}, "structure": {"cell": {"a": 8.294, "c": 21.056}, "sites": [["Ag", "9d", 0.5, 0, 0.5], ["Sc", "9e", 0.5, 0, 0], ["Zr", "3a", 0, 0, 0], ["Te", "6c", 0, 0, 0.2524], ["Te", "18h", 0.1662, 0.8338, 0.5863]], "relaxed_in": "r²SCAN+rVV10", "starting_structure": "a calculated one from the Alexandria database"}, "ground_state": {"method": "r²SCAN+rVV10", "program": "dft", "energy_above_hull_meV_per_atom": 64, "magnetic_order": "none"}, "notes_on_the_results": {"notes": ["With the coupling any gap is under 0.05 eV in this functional, so there are no band edges to tell of.", "HSE06 with the coupling keeps a gap, of 0.31 eV.", "The remaining notes are on the crystal's structure and ground state.", "Spin–orbit coupling takes the ground state's density of states at the Fermi level from 0.00 to 0.02 per eV per atom."]}, "run_times": {"this_property": ["r²SCAN single point, 2 runs (15 atoms): 5 s (3×3×3 k-mesh) and 10 s (98 k-points) on 4 vCPUs (AMD EPYC).", "r²SCAN single point with band energies (15 atoms, 4×4×4 k-mesh, bands at 60 k-points): 11 s on 16 vCPUs (AMD EPYC).", "r²SCAN single point with band energies (15 atoms, 4×4×4 k-mesh, bands at 14 k-points): 12 s on 4 vCPUs (AMD EPYC).", "r²SCAN+SOC single point with band energies (15 atoms, 50 k-points, with a search for the band edges over many further k-points): 25 s on 16 vCPUs (Intel Xeon).", "Together these used 11 vCPU-minutes."]}}